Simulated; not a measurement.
{"formula": "CaMnF4", "space_group": "P4/nbm", "property": "refractive index and optical absorption", "method": {"name": "r²SCAN+U by independent particles, moved to HSE06's gap, without excitons, local fields, phonons or spin–orbit coupling", "program": "dft", "known_error": "We have no test on magnets, and in our tests on 54 other crystals with direct gaps over 1.2 eV, it missed the refractive index measured below the gap by 3% on average."}, "notes": ["In a magnet one shift for all transitions is crude, and those within an ion's own shell, which colour many such crystals, are missing.", "The onsets share the error of HSE06's gap. We have no test on such salts of divalent manganese, and in our tests on ten ionic halides without moments, to which it gave 4 to 6 eV, HSE06 was 1.1 to 2.6 eV narrower than the measured band gap.", "The remaining notes are on the crystal's structure and ground state.", "In our tests on five chlorides and bromides, the gap in r²SCAN with a U was up to 1.5 eV too narrow. We have tested no fluoride, whose gap may be several eV too narrow.", "r²SCAN+U can choose the wrong magnetic order, or give one to a crystal that really has none."], "caution": "The crystal's structure or ground state is in some doubt; see the notes after the results.", "structure": {"origin_choice": 2, "cell": {"a": 5.39, "c": 5.301}, "sites": [["Ca", "2a", 0.25, 0.25, 0], ["Mn", "2d", 0.75, 0.25, 0.5], ["F", "8m", 0.0399, 0.9601, 0.251]], "relaxed_in": "r²SCAN+U (U = 1.7 eV on Mn)", "starting_structure": "a calculated one from the Alexandria database"}, "values": {"refractive_index_at_long_wavelengths": 1.5, "electronic_permittivity": 2.24, "refractive_index_at_589_nm": 1.5, "refractive_index_at_589_nm_by_polarisation": {"across c": 1.5, "along c": 1.51}, "birefringence_at_long_wavelengths": 0.003, "birefringence_at_589_nm": 0.003, "abbe_number": 86, "onset_of_direct_absorption_at_1_per_μm_eV": 7.33, "onset_above_band_gap_eV": 1.21, "onset_of_direct_absorption_at_10_per_μm_eV": 8.77, "direct_absorption_at_589_nm_per_μm": 0, "efficiency_of_an_ideal_solar_cell_0.5_μm_thick_by_direct_absorption_percent": 0.0}, "ground_state": {"method": "r²SCAN+U", "program": "dft", "energy_above_hull_meV_per_atom": 13, "magnetic_order": "antiferromagnetic"}, "notes_on_the_results": {"notes": ["Every transition is moved up by 1.14 eV, which makes the least direct gap 6.20 eV, as in HSE06. The band gap in HSE06 is 6.12 eV, and without phonons nothing is absorbed between the two.", "The transition across r²SCAN+U's least direct gap, at Γ, is weak: its Kane energy 2|p|²/m is 0.08 eV, as a mean over polarisations (0.11 across c and 0.00 along c). That is summed over the 2 transitions within about 0.03 eV of the lowest. The first transition at that point whose mean Kane energy is 1 eV or more lies 2.26 eV higher.", "Direct absorption that is under 1 per μm, but can still matter in a thick piece, begins at the least direct gap of 6.20 eV.", "The polarisations' onsets lie close together: their spread, from where one reaches 1 per μm to where all do, is 0.06 eV.", "Up to 13 eV, the mean ε₂, smoothed by 0.1 eV, has peaks of 0.29 at 8.0 eV and 2.2 at 10.5 eV.", "The remaining notes are on the crystal's structure and ground state.", "The crystal's relaxation moved far from the starting structure.", "The crystal's relaxation began in space group Pnc2 with 12 atoms in the primitive cell, and ended within 0.03 Å of the higher symmetry of space group P4/nbm."]}, "run_times": {"this_property": ["HSE06 single point with band energies (12 atoms, 36 k-points, bands at 6 k-points, spin-polarised): 32 s on 16 vCPUs (AMD EPYC).", "r²SCAN+U single point with independent-particle optics (12 atoms, 250 k-points, 108 bands, k·p interpolation between the k-points, spin-polarised): 70 s on 16 vCPUs (AMD EPYC).", "r²SCAN+U single point with independent-particle optics (12 atoms, 250 k-points, 1 k-point for the optics, 43 empty bands, spin-polarised): 42 s on 16 vCPUs (AMD EPYC).", "Together these used 38 vCPU-minutes."]}}